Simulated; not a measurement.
{"formula": "MgIn3Sn", "space_group": "P2_1/c", "property": "relaxed structure and formation energy", "method": {"name": "r²SCAN", "program": "dft", "known_error": "On alloys and other crystals with few anions or none in our tests, it missed measured formation enthalpies by 0.05 eV per atom and volumes by 1.5% on average. Its competing phases and elements may have used any of our builds. Put on one zero, their energies agreed within 0.13 meV per atom in nine of ten, but about one magnetic run in fifty ended in another state."}, "notes": ["The hull is built from a list of measured and predicted phases of these elements, in the same method. Most of those were relaxed by a learned potential and then loosely by DFT, which in a few left the potential's cell as it was.", "The states at the Fermi level are averaged over about 0.1 eV.", "A label such as In1 counts that element's sites, in the structure's order.", "The formation energy is relative to hcp Mg, tetragonal In and grey Sn.", "r²SCAN puts grey tin, the reference for Sn, about 0.1 eV per atom too far below white tin, the metal (against the real difference in Mehl et al., arXiv:2010.07168). So a metal's formation energy can be about 0.1 eV too high for each Sn atom, as our fit to measured intermetallics also finds, with a wide scatter. That changes its energy above the hull only where elemental Sn is a competing phase."], "caution": "Some of these results are doubtful; see the notes after them.", "structure": {"cell": {"a": 7.348, "b": 8.809, "c": 10.713, "beta": 132.28}, "sites": [["Mg", "4e", 0.265, 0.1431, 0.1946], ["In", "4e", 0.0457, 0.1453, 0.8185], ["In", "4e", 0.2242, 0.5481, 0.185], ["In", "4e", 0.4741, 0.1441, 0.5694], ["Sn", "4e", 0.2808, 0.6594, 0.5344]], "relaxed_in": "r²SCAN", "before_relaxation": {"source": "a calculated one from the Alexandria database", "space_group": "P2_1/c", "cell": {"a": 7.246, "b": 9.179, "c": 10.508, "beta": 132.23}, "sites": [["Mg", "4e", 0.2052, 0.1321, 0.1563], ["In", "4e", 0.0032, 0.125, 0.7578], ["In", "4e", 0.1977, 0.62, 0.1485], ["In", "4e", 0.4054, 0.128, 0.5479], ["Sn", "4e", 0.3853, 0.6212, 0.5531]]}}, "values": {"formation_energy_eV_per_atom": -0.012, "energy_above_hull_meV_per_atom": 78, "cohesive_energy_eV_per_atom": 2.45, "band_gap_eV": 0.0, "states_at_fermi_level_per_eV_per_atom": 0.4, "unenhanced_sommerfeld_coefficient_mJ_per_K2_per_mol_of_atoms": 0.95, "density_g_per_cm3": 6.31, "volume_Å3_per_atom": 25.65, "magnetic_order": "none", "formation_energy_with_spin_orbit_eV_per_atom": -0.012, "band_gap_with_spin_orbit_eV": 0.0, "states_at_fermi_level_with_spin_orbit_per_eV_per_atom": 0.4, "dimensions_of_bonding": 3, "is_polar": false, "nearest_neighbours_Å": {"Mg–Sn": 2.98, "In–In": 3.03}, "neighbours": {"Mg": "3 Sn (1 at 2.98, 1 at 3.09 and 1 at 3.21 Å) and 8 In at 3.15 to 3.58 Å", "In1": "4 In (2 at 3.03, 1 at 3.11 and 1 at 3.34 Å), 3 Mg (1 at 3.18, 1 at 3.27 and 1 at 3.35 Å) and 3 Sn (1 at 3.19, 1 at 3.29 and 1 at 3.65 Å)", "In2": "5 In at 3.03 to 3.37 Å, 2 Mg at 3.15 and 3.58 Å and 3 Sn (1 at 3.21, 1 at 3.30 and 1 at 3.61 Å)", "In3": "5 In at 3.03 to 3.37 Å, 3 Mg (1 at 3.15, 1 at 3.19 and 1 at 3.23 Å) and 2 Sn at 3.19 and 3.32 Å", "Sn": "3 Mg (1 at 2.98, 1 at 3.09 and 1 at 3.21 Å) and 8 In at 3.19 to 3.65 Å"}, "lowest_mixture_of_other_formulas": [{"formula": "In", "space_group": "Cmce", "share_of_atoms": 0.6, "formation_energy_eV_per_atom": -0.019, "lies_below_the_elements_reference": true, "structure_is_by_analogy": true}, {"formula": "Mg2Sn", "space_group": "Fm-3m", "share_of_atoms": 0.3, "formation_energy_eV_per_atom": -0.26, "structure_is_from": "the Materials Project"}, {"formula": "Sn", "share_of_atoms": 0.1}], "energy_above_that_mixture_meV_per_atom": 78}, "notes_on_the_results": {"notes": ["DFT reaches this structure both by itself and after a learned potential has taken the relaxation's first steps. No distortion of lower symmetry was looked for, except any that an order of spins or orbitals brings, so the crystal may be unstable against one.", "The values with spin–orbit coupling rest on a further run, with no atom moved. All the others leave it out. The coupling's change in the states at the Fermi level is only rough, above all near a band's edge, since its tetrahedra aren't corrected for the bands' curvature.", "The crystal's relaxation moved far from the starting structure.", "Another structure of this formula, one from Alexandria in space group P2_1/c too but with its atoms arranged differently, lies 12 meV per atom above the crystal.", "No moments survive from a start with parallel spins."]}, "run_times": {"relaxation_and_ground_state": ["The learned potential PET-MAD, first guess at the structure, which DFT may not use (20 atoms): 15 s on 4 vCPUs (AMD EPYC).", "r²SCAN single point, 2 runs (20 atoms, 24 k-points, spin-polarised): 50 to 88 s each on 4 vCPUs (Intel Xeon).", "r²SCAN single point, 3 runs (20 atoms): from 10 s (72 k-points, light settings) to 20 s (72 k-points, spin-polarised, light settings) on 16 vCPUs (Intel Xeon), summing to 49 s.", "r²SCAN relaxation, 5 runs (20 atoms): from 8 s (36 k-points, 4 steps) to 2.4 min (90 k-points, 20 steps) on 16 vCPUs (Intel Xeon), summing to 6.6 min.", "r²SCAN single point with band energies (20 atoms, 90 k-points, bands at 162 k-points): 49 s on 16 vCPUs (Intel Xeon).", "r²SCAN single point with density of states (20 atoms, 40 k-points, 320-point k-mesh for the density of states): 26 s on 16 vCPUs (Intel Xeon).", "r²SCAN+SOC single point with density of states (20 atoms, 40 k-points, 320-point k-mesh for the density of states): 84 s on 16 vCPUs (Intel Xeon).", "Together these used 2.9 vCPU-hours."]}}